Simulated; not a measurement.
{"formula": "La3MgBi5", "space_group": "P6_3/mcm", "property": "surface energy and work function", "of": {"face": "(1 0 -1 1)", "terminations": ["Bi, with La at 0.19 Å beneath it as cut", "LaBi, with Bi at 0.43 Å beneath it as cut"]}, "method": {"name": "r²SCAN+rVV10 on a slab", "program": "dft", "known_error": "In our r²SCAN tests, work functions were 0.2 eV too low on average and up to 0.7 (37 faces of 16 crystals), and five elements' mean surface energies within 21% of measurement; compounds' are untested."}, "notes": ["The surface stress is rough: in our test on one face of a metal, it went from 0.8 to 1.9 N/m with the mesh and the thickness.", "The slab's two sides differ, so its energy and stress are their means, and any pair of numbers is in the order of the terminations.", "The slab is bare and stoichiometric. A learned potential (PET-OMat) chose its cut and starting positions, from which r²SCAN+rVV10 relaxed it, with its middle held. A reconstruction may have been missed, and no other thickness was tried.", "The values leave out spin–orbit coupling."], "caution": "Some of these results are doubtful; see the notes after them.", "structure": {"cell": {"a": 9.807, "c": 6.537}, "sites": [["La", "6g", 0.38, 0, 0.25], ["Mg", "2b", 0, 0, 0], ["Bi", "4d", "1/3", "2/3", 0], ["Bi", "6g", 0.7349, 0, 0.25]], "relaxed_in": "r²SCAN+rVV10", "starting_structure": "a calculated one from the Materials Project", "slab": {"atoms": 36, "thickness_A": 10.4, "surface_cell": {"a": 9.81, "b": 11.79, "gamma": 65.4}}}, "values": {"mean_surface_energy_J_per_m2": 0.82, "work_function_eV": [3.81, 3.83], "mean_tensile_surface_stress_averaged_over_directions_N_per_m": 0.3, "outer_atoms_move_out_from_slab_middle_A": [{"Bi": -0.77}, {"La": -0.16, "Bi": 0.16}]}, "ground_state": {"method": "r²SCAN+rVV10", "program": "dft", "energy_above_hull_meV_per_atom": 46, "magnetic_order": "none"}, "notes_on_the_results": {"notes": ["Relaxing forms new Bi–Bi bonds of 3.07 Å in place of severed ones.", "It moves Bi atoms by up to 1.1 Å, so the values are of a face that has rearranged, and may no longer end as it was cut.", "The cut breaks 17.1 La–Bi (3.31 to 3.48 Å), 2.9 La–La (4.03 Å), 2.9 Mg–Bi (3.07 Å), 1.9 Bi–Bi (3.27 Å) and 1.0 Mg–Mg (3.27 Å) bonds per nm², for the two new faces together.", "Another cut of this face gives 0.81 J/m², as the mean of its two sides.", "Another cut of this face gives 0.83 J/m²."]}, "run_times": {"this_property": ["The learned potential PET-OMat, first guess at the structure, which DFT may not use (18 atoms): 8 s on 4 vCPUs (AMD EPYC).", "The learned potential PET-OMat, screening and relaxations of candidate slabs, 4 runs: from 82 s (at most 112 atoms, 1 face) to 3.8 min (at most 112 atoms, 11 faces) on 16 vCPUs, summing to 9.6 min.", "r²SCAN+rVV10 relaxation in a fixed cell, 5 runs (cell with vacuum): from 41 s (36 atoms, 24 k-points, 6 steps) to 9.2 min (72 atoms, 8 k-points, 10 steps) on 16 vCPUs, summing to 25 min.", "r²SCAN+rVV10 single point, 9 runs: from 49 s (18 atoms, 432 k-points) to 4.0 min (72 atoms, 18 k-points, cell with vacuum) on 16 vCPUs, summing to 24 min.", "r²SCAN+rVV10 single point (72 atoms, 15 k-points, cell with vacuum): 10 s on one H100 GPU.", "Together these used 16 vCPU-hours and 10 s of an H100.", "These runs were for 5 cuts of its faces together."]}}